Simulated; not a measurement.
{"formula": "KGaSiO4", "space_group": "P31c", "property": "effective masses", "method": {"name": "r²SCAN without spin–orbit coupling or phonons, as the bare bands' conductivity masses, averaged over each edge's carriers at 300 K", "program": "The DFT code and BoltzTraP2 26.3.1", "known_error": "We have no test on bands as narrow as its holes', whose masses depend strongly on the functional, and whose real carriers often hop as small polarons, while in our tests the electrons' masses of 12 semiconductors were 8% off HSE06's."}, "notes": ["A carrier's mass is the harmonic mean over directions.", "The distance to the next band is the least at one k-point, among the states within 0.1 eV of the edge.", "The remaining notes are on the crystal's structure and ground state.", "The gap in r²SCAN is typically 20 to 30% too narrow, by our tests."], "values": {"electron_mass_mₑ": 0.49, "electron_masses_by_direction_mₑ": {"in the ab plane": 0.48, "along c": 0.51}, "electron_density_of_states_mass_mₑ": 0.48, "effective_density_of_conduction_states_at_300_K_per_cm3": 8.4e+18, "conduction_bottom_at": "Γ", "distance_to_the_next_conduction_band_eV": 1.62, "hole_mass_mₑ": 3.7, "hole_masses_by_direction_mₑ": {"in the ab plane": 7.8, "along c": 1.8}, "hole_density_of_states_mass_mₑ": 6.6, "effective_density_of_valence_states_at_300_K_per_cm3": 4.3e+20, "valence_top_at": "Γ", "distance_to_the_next_valence_band_eV": 0.0}, "structure": {"cell": {"a": 5.176, "c": 8.915}, "sites": [["K", "2a", 0, 0, 0], ["Ga", "2b", "1/3", "2/3", 0.1943], ["Si", "2b", "1/3", "2/3", 0.8092], ["O", "2b", "1/3", "2/3", 0.9903], ["O", "6c", 0.0256, 0.3794, 0.7509]], "relaxed_in": "r²SCAN", "starting_structure": "a calculated one, made by putting other elements into a structure from the Materials Project or the Crystallography Open Database and relaxing it with the learned potential PET-OMat"}, "ground_state": {"method": "r²SCAN", "program": "dft", "energy_above_hull_meV_per_atom": 0, "magnetic_order": "none"}, "notes_on_the_results": {"notes": ["Two bands meet at the valence top, to within 5 meV."]}, "run_times": {"this_property": ["r²SCAN single point with band energies (14 atoms, 48 k-points, bands at 40 k-points): 14 s on 4 vCPUs (AMD EPYC).", "r²SCAN single point with band energies, 4 runs (14 atoms, 48 k-points): from 12 s (bands at 104 k-points) to 31 s (bands at 320 k-points) on 16 vCPUs, summing to 83 s.", "BoltzTraP2, band interpolation and Boltzmann transport (14 atoms, 5 bands, 348 irreducible k-points): 6 s on 4 vCPUs (Intel Xeon).", "Together these used 23 vCPU-minutes."]}}